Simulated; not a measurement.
{"formula": "Rb2AgVS4", "space_group": "Fddd", "property": "the band gap in LAK, TASK, mTASK or HLE17, semilocal stand-ins for a hybrid", "method": {"name": "a meta-GGA made for gaps, starting from the crystal as relaxed in r²SCAN+rVV10", "program": "VASP 6.6.1", "settings": {"functional": "TASK"}, "run_in": "TASK", "in_general": "Each meta-GGA is self-consistent on the ground state's structure and magnetic order, without spin–orbit coupling. Against measured gaps, our mean signed errors for s–p semiconductors and for insulators over 4.5 eV were: TASK +0.1 and −0.5 eV, mTASK +0.4 and +0.5, LAK −0.2 and −2.4, HLE17 −0.3 and −1.7, and r²SCAN −0.6 and −2.5. All were low for oxides with empty d shells, and TASK averaged −0.7 in oxides and fluorides. VASP gives the levels, and our own scripts find the band edges. Any check in GPAW calls Libxc through a wrapper of our own for LAK and HLE17, and makes some of its PAW files afresh."}, "values": {"band_gap_in_TASK_in_eV": 1.82, "excess_of_the_least_direct_gap_over_the_band_gap_in_TASK_in_eV": 0.1}, "structure": {"origin_choice": 2, "cell": {"a": 5.784, "b": 13.261, "c": 22.892}, "sites": [["Rb", "16g", 0.125, 0.125, 0.4439], ["Ag", "8a", 0.125, 0.125, 0.125], ["V", "8b", 0.125, 0.125, 0.625], ["S", "32h", 0.0796, 0.2773, 0.9309]], "relaxed_in": "r²SCAN+rVV10", "starting_structure": "a measured one from the Crystallography Open Database"}, "notes_on_the_results": {"notes": ["Band gap in TASK, by VASP, on the structure that r²SCAN+rVV10 gave: 1.82 eV, indirect, from a point near k = (0.49, 0, 0.03) to Γ. The least direct gap is 1.92 eV, at a point near k = (0.49, 0, 0.03). Here k is in the reciprocal axes of the conventional cell.", "Band gap in r²SCAN+rVV10 itself, by our DFT code in the ground state: 1.57 eV, indirect, from a point near k = (0.49, 0, 0.01) to Γ."]}, "run_times": {"this_calculation": ["VASP, TASK ground state and band-edge search (16 atoms, 20 k-points): 11 min on 16 vCPUs (AMD EPYC)."]}}